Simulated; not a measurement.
{"formula": "Ba3Ga2ZrO8", "space_group": "P-3m1", "property": "large polarons", "method": {"name": "r²SCAN, by Fröhlich's model and Feynman's solution of it, from the band masses, the Born charges and the vibrations at Γ", "program": "dft", "known_error": "In our tests on six simple semiconductors and halides, the electrons' coupling lay within 20% of the value that follows from measurements in five (listed by Devreese, arXiv:cond-mat/0004497) and was half of it in CuCl (whose measured phonon we took from memory), and holes, edges of d or f bands and compounds of Pb, Bi or Po weren't tested."}, "notes": ["Masses are in electron masses, at the polar phonons' energy from each band edge, and α is the Fröhlich coupling. The model leaves out short-range forces, which can trap a carrier whatever its α.", "The remaining notes are on the crystal's structure and ground state.", "The gap in r²SCAN is typically 20 to 30% too narrow, by our tests."], "caution": "Some of these results are doubtful; see the notes after them.", "values": {"electron_frohlich_coupling": null, "electron_polaron_binding_meV": null, "electron_polaron_mass_m_e": null, "hole_frohlich_coupling": null, "hole_polaron_binding_meV": null, "hole_polaron_mass_m_e": null, "mean_longitudinal_polar_phonon_meV": null}, "structure": {"cell": {"a": 5.83, "c": 7.465}, "sites": [["Ba", "1a", 0, 0, 0], ["Ba", "2d", "1/3", "2/3", 0.3352], ["Ga", "2d", "1/3", "2/3", 0.7774], ["Zr", "1b", 0, 0, 0.5], ["O", "2d", "1/3", "2/3", 0.0143], ["O", "6i", 0.1661, 0.8339, 0.6682]], "relaxed_in": "r²SCAN", "starting_structure": "a calculated one from the Alexandria database"}, "ground_state": {"method": "r²SCAN", "program": "dft", "energy_above_hull_meV_per_atom": 44, "magnetic_order": "none"}, "notes_on_the_results": {"notes": ["A vibration at Γ is imaginary, at 95i cm⁻¹, so the crystal would distort. That vibration's kinetic energy is 67% O and 32% Ba.", "ε∞ is 3.86. What follows is for the undistorted crystal, and leaves out any vibration that stays imaginary with the long wave's own field. By the others, 1/ε∞ − 1/ε₀, as a mean over directions, is 0.217. The longitudinal polar modes that screen most lie between 19 and 93 meV. One mean stands for them only roughly. Of all this, only ε∞ counts as a value.", "Electrons, at Γ: the conductivity mass is 0.60, and α uses ⟨√m⟩² = 0.60. Summed over the polar modes, α is 2.91, and with a mean phonon of 50 meV the length √(ħ/2mω) is 11.2 Å. The polaron is bound by 152 meV, and its mass is 1.1. None of these numbers for the electrons counts as a value, since the crystal would distort.", "Holes, at K: the conductivity mass is 2.9, and α uses ⟨√m⟩² = 3.2. Summed over the polar modes, α is 6.63, and with a mean phonon of 50 meV the length √(ħ/2mω) is 4.9 Å. The polaron is bound by 380 meV, and its mass is 52. By direction and band, the masses run from about 2.2 to 8.1 or more, so one mass stands for them only roughly. The polaron's binding and mass are unsure, since so strongly coupled a carrier may well trap itself and hop, which a large polaron's model doesn't describe. None of these numbers for the holes counts as a value, since the crystal would distort, and since in r²SCAN another valley at Γ, or a flat stretch of the band, lies within 0.05 eV of their edge, and the model leaves that out."]}, "run_times": {"this_property": ["r²SCAN DFPT Γ-point phonons, permittivity and Born charges with their ground state (14 atoms, 48 k-points, further k-points of its own for the field's response): 32 s on 16 vCPUs (Intel Xeon).", "r²SCAN single point with band energies, 5 runs (14 atoms, 48 k-points): from 4 s (bands at 3 k-points) to 50 s (bands at 70 k-points) on 4 vCPUs, summing to 2.1 min.", "Together these used 17 vCPU-minutes."]}}